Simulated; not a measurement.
{"formula": "Y2Ni3RuSi4", "space_group": "P-4m2", "property": "optical response and colour of a metal", "method": {"name": "r²SCAN", "program": "dft", "known_error": "In our tests on 21 metals, its reflectance near 633 nm missed the measured one by 4 percentage points in the median, but by 19 to 28 in copper, TiN and AuAl₂, and in an earlier test by 38 in VN."}, "notes": ["The spectrum is that of independent particles, without local fields or spin–orbit coupling. The free electrons' damping isn't calculated, but taken as 0.1 eV. The transitions between bands are smeared by 0.1 eV, and their lifetimes, which would smooth peaks and dips, are left out.", "A reflectance is a flat surface's at normal incidence, and the colour is that of its mirror reflection in daylight. They and ε are means over polarisations. The film is free-standing and has that mean ε, and the sunlight is AM1.5G. The sphere is far smaller than the wavelength, and a value for a range is a mean over photon energy.", "The lowest plasmon is taken as the first energy at which ε₁ rises through zero with an ε₂ under 2, or under 5 if that zero is sharp. The strongest peak of energy loss can lie far higher. Over 8 eV ε₁ often grazes zero, so the plasmon can be many eV wide, and another zero could have counted. Its energy hasn't been tested against measurement."], "structure": {"cell": {"a": 3.95, "c": 9.63}, "sites": [["Y", "2g", 0, 0.5, 0.2589], ["Ni", "1a", 0, 0, 0], ["Ni", "2g", 0, 0.5, 0.6243], ["Ru", "1b", 0.5, 0.5, 0], ["Si", "1c", 0.5, 0.5, 0.5], ["Si", "1d", 0, 0, 0.5], ["Si", "2g", 0, 0.5, 0.8662]], "relaxed_in": "r²SCAN", "starting_structure": "a calculated one from the Alexandria database"}, "values": {"unscreened_plasma_energy_of_free_electrons_eV": 3.91, "least_unscreened_plasma_energy_over_polarisations_eV": 2.22, "polarisation_of_plasmon_and_onset": "across c", "lowest_plasmon_eV": 17.92, "interband_onset_eV": null, "reflectance_percent": {"450 nm": 47, "550 nm": 46, "633 nm": 52, "650 nm": 54}, "permittivity_at_633_nm": {"ε1": -1.8, "ε2": 15}, "interband_ε2": {"0.5 eV": 55, "0.75 eV": 49, "1 eV": 32, "1.25 eV": 24, "1.5 eV": 22, "2 eV": 15, "3 eV": 12, "5 eV": 7.9}, "plasmonic_quality_−ε1/ε2_at_633_nm": 0.12, "colour_CIELAB": {"L*": 74, "a*": 4, "b*": 0, "C*": 4}, "sunlight_absorbed_by_an_opaque_piece_percent": 44, "daylight_through_a_10_nm_film_percent": 31, "width_of_hyperbolic_range_eV": 0.0, "absorption_of_a_small_sphere_in_water_um2_per_um3": {"400 to 700 nm": 18, "700 to 1350 nm": 6.1}, "mean_interband_ε2_from_800_to_2500_nm": 35}, "ground_state": {"method": "r²SCAN", "program": "dft", "energy_above_hull_meV_per_atom": 0, "magnetic_order": "none"}, "notes_on_the_results": {"notes": ["The free electrons' plasma energy is 3.91 eV (4.5 across c and 2.2 along c). The plasmon is given for light polarised across c, where the crystal conducts best. That polarisation's ε₁ first rises through zero at 1.26 eV, but with an ε₂ of 21 that is too damped to count as a plasmon. The lowest zero that is sharp, or has little loss, is the plasmon at 17.92 eV.", "For light polarised across c, the ε₂ of the transitions between bands is already over 1 at 0.3 eV, the lowest energy that is looked at, so no onset is given. A clear window, in which it stays under 1 just above the plasmon, is looked for only where the plasmon lies under 5 eV.", "The absorption of a small sphere of it in water has no strong, clear peak between 0.5 and 5 eV, but rises to 49 μm² per μm³ by 5 eV. The sphere's plasmon needs ε₁ near −3.5 and a small ε₂.", "From 4.82 eV to 6.11 eV, ε₁ is negative for one polarisation and positive for another, and that is the widest of several such stretches. But to count as hyperbolic it has to be larger in size than ε₂ in both, and no such range is 0.05 eV wide. Within that stretch it comes nearest at 5.44 eV, where ε is 1.8 + 8.8i across c and −0.98 + 7.9i along c."]}, "run_times": {"this_property": ["r²SCAN single point with independent-particle optics (10 atoms, 384 k-points, 192-point k-mesh for the optics, 133 bands, k·p interpolation between the k-points): 77 s on 4 vCPUs (AMD EPYC)."]}}